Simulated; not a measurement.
{"step": "MoO2(acac)2* → MoO(acac)2* + O*", "covered_by": "O*, 13 in the cell, or 7.8 a nm²", "abbreviations": {"acac": "acetylacetonate, C5H7O2"}, "face": "Mo(321)", "about": "Part of a network of reactions for the thermal atomic layer deposition of Mo on itself. The slab was cut from the crystal at rev-vdW-DF2's lattice (a = 3.149 Å), and is 8.2 Å thick, with its lowest 45% of atoms held. It has narrow (110) terraces, between close-packed steps. In rev-vdW-DF2's tests of this slab with Cl, CO and an adatom, a finer k-mesh than the energies' moved an energy of adsorption by up to 0.02 eV (0.9%), a wider cell (where the site was the same) by 0.010 eV (0.5%), and more held layers by 0.007 eV (0.4%), where the percentages are of those energies' mean size.", "method": "Plane-wave PAW DFT in our DFT code. rev-vdW-DF2 made the structures and vibrations, from starts that learned potentials proposed, and r²SCAN+rVV10, optB88-vdW and RPBE are single points on those structures. optB88-vdW is close kin to rev-vdW-DF2, so their agreement shows little. RPBE has no dispersion, so it binds large fragments too weakly, to the slab and to each other. A star marks what is adsorbed. Energies are electronic, with no zero-point energy unless they say so. PET-MAD ran with D3 dispersion. The slab is Mo99, with its lowest 45 atoms held, in a cell of 1.67 nm² by 27.5 Å, with a dipole correction. Its k-mesh is 2×2 shifted for structures and 2×2 shifted for energies, which are extrapolated from a Gaussian smearing of 0.2 eV. Each energy had a search for lower electronic states. rev-vdW-DF2's also tested for a magnet, and the other methods have spin only where it found one. In a bond or a structure the slab's atoms are marked (s) and the layer's (l), and z is from the slab's highest atom under the layer alone. Atoms count as bonded within 1.22 times the sum of their covalent radii plus 0.1 Å, and hollows of different stacking aren't told apart. Wavenumbers are with the slab held still, so by the reduced mass the stretch of a bond to one of its atoms is too low, by up to about half where that atom is much the lighter. The layer is held still too, so the stretch of a heavy atom's bond to one of its light atoms can be several times too low. The layer's copies are spectators, and whatever the equation names is added to them. Every structure has that same count, which stay whole on the slab but are arranged anew, and its energy is taken against the layer alone, as its own search arranged it, which needn't be the lowest way. What is added can squeeze the spectators into the rest of a small cell, which can cost more than on a wide face at this coverage. Only a metal atom that is added, bare or in a complex, may bond to spectators, and not if one of its ligands is their like. Any other bond to one counts as another species, and so as another step. Whether such a layer would form, or last at a process's temperature, isn't tested here. Each reactant and product is at its lowest found, in a cell of its own with the whole layer. But MoO2(acac)2* was sought by landing the free molecule, so a lower form may lie behind a barrier. A path may pass through such a form, and the values still count from the given one.", "the_layer_alone_in_rev-vdW-DF2": {"copies_by_their_bonds": {"O to 3 Mo": 13}}, "search": "The learned potential PET-MAD began 18 scans and 40 guesses with the bonds half made, tried tops in 112 further arrangements of the spectators, and refined the lowest. A further search put DFT's top on the clean face among the spectators. DFT tried only the lowest few paths, and a lower one may exist. Moves between sites, of the spectators too, are taken to be faster than the step.", "known_errors": ["Against 15 barriers of small molecules on Ru, Rh, Ir and NiAl, derived from measurements (three are those of functionals that match molecular beams, one of them RPBE), the mean absolute error was 0.41 eV (46% of the mean size) in rev-vdW-DF2, 0.50 (55%) in r²SCAN+rVV10, 0.35 (39%) in optB88-vdW and 0.16 (18%) in RPBE. On average rev-vdW-DF2 put the 7 from the gas 0.56 eV (77%) too low, the 5 splittings on the surface 0.29 eV (31%) too low and the 3 recombinations 0.28 eV (22%) too high. In rev-vdW-DF2, 29 differences between them of over 0.2 eV (0.87 on average) were 58% off, and 86% had the right sign. So rev-vdW-DF2 missed our pass mark (0.2 eV and 25%, with differences under 50% off and 85% right in sign). RPBE met it. Trends between faces are barely tested. No measured case had a halogen, a precursor or a large ligand, or was on Mo or a silicide.", "In all 26 whole reactions that were checked against tabulated enthalpies (of metal halides, carbonyls and RuO₄), all four methods put the way from the gaseous precursor to the film too far uphill, by a mean 1.6 to 1.9 eV a molecule (47% to 57% of the mean size). Their spread doesn't show this error, and how it's shared among the steps is unknown.", "That check is of clean faces. Among spectators only two values were checked, water's binding among O on Ru and CO's barrier to burning among O on Rh (with 0.44 of a layer, against the measured 0.5), and the mean absolute error was 0.18 eV (20% of the mean size) in rev-vdW-DF2, 0.33 (37%) in r²SCAN+rVV10, 0.18 (21%) in optB88-vdW and 0.27 (30%) in RPBE. These are too few for a pass.", "A lower arrangement may exist. A fragment that is no step's reactant has seldom had such a start.", "Of 161 random states and tops on covered faces, a search twice as long from another seed found one lower by over 0.1 eV for 29 (18%), by 1.12 eV at most, and only a higher one for 25. It found one for 1 of the 2 that had none.", "In 14 random cases with no spin in the narrower cells, VASP's r²SCAN+rVV10 gave the saddles' heights over their two ends within 0.008 eV of this program's on average (1.0% of their mean size), and 0.04 eV at worst."], "outcome": "On the lowest proposed path DFT found no saddle, and its start relaxed straight to the products. The top is no stationary point: DFT relaxed it with its reacting coordinates held where PET-MAD's path was highest, and with springs on any other bond within the adsorbate that was about to part.", "top_above_the_reactants_eV": {"covered": {"rev-vdW-DF2": 0.36, "r²SCAN+rVV10": 0.44, "optB88-vdW": 0.58, "RPBE": 1.29, "range": "0.93 eV, 139% of their mean size (0.22 eV without RPBE)"}, "clean": {"rev-vdW-DF2": 0.14, "r²SCAN+rVV10": 0.14, "optB88-vdW": 0.15, "RPBE": 0.15}}, "top_above_the_free_molecule_eV": {"covered": {"rev-vdW-DF2": -3.19, "r²SCAN+rVV10": -3.91, "optB88-vdW": -3.27, "RPBE": 0.46, "range": "4.37 eV, 161% of their mean size (0.72 eV without RPBE)", "signs": "differ, but only by RPBE's"}, "clean": {"rev-vdW-DF2": -7.03, "r²SCAN+rVV10": -7.86, "optB88-vdW": -6.83, "RPBE": -3.39}}, "entrance": "PET-MAD pressed the molecule through the layer onto the slab and lifted it off in several ways, and DFT relaxed only the highest point of the lowest one or two, with the height of its centre held and springs that keep its bonds from stretching far, which can raise it. A point whose layer then moved by over 0.8 Å is passed over, so the easiest way in may be lower. It lay 2.5 Å from the slab, and at -0.58 eV against the free molecule in rev-vdW-DF2. So no clear barrier over the gas was seen, but the potential may hide one further in.", "rates": {"about": "By transition-state theory, at kT/h over the highest in free energy of the top and the two sides, with no tunnelling, diffusion or count of equivalent paths. Where two fragments meet, a constant is per site, and is to be multiplied by both coverages. The adsorbate's atoms vibrate harmonically on a rigid slab, with imaginary modes and those under 50 cm⁻¹ raised to that, which understates the entropy of what is loosely bound. They leave out the layer's own vibrations and the entropy of its arrangements. The products apart have no energy here, so no rise to them is counted.", "°C": [200, 300, 400], "forward": {"rev-vdW-DF2_zero_point_change_to_the_top_eV": 0.0, "rev-vdW-DF2_prefactor_over_the_top_at_300_°C_per_s": "7.0e+10", "log10_rate_constant_per_s": {"rev-vdW-DF2": [7.1, 7.7, 8.1], "r²SCAN+rVV10": [6.3, 7.0, 7.6], "optB88-vdW": [4.7, 5.8, 6.5], "RPBE": [-2.8, -0.5, 1.2], "range": [9.9, 8.2, 6.9], "range_without_RPBE": [2.4, 1.9, 1.6]}}, "from_the_gas": {"about": "Of an ideal gas that is trapped at every collision, and then either leaves or takes this step, on 15 sites a nm². It assumes a free way to where the path begins, which may be a ready hole in the layer, so the real chance may be orders of magnitude lower.", "collisions_per_site_and_s_at_10_Pa": [4500.0, 4100.0, 3700.0], "log10_chance_per_collision_if_the_way_in_is_free": {"rev-vdW-DF2": [0.0, 0.0, 0.0], "r²SCAN+rVV10": [0.0, 0.0, 0.0], "optB88-vdW": [0.0, 0.0, 0.0], "RPBE": [-15.1, -14.2, -13.5], "range": [15.1, 14.2, 13.5], "range_without_RPBE": [0.0, 0.0, 0.0]}}}, "in_rev-vdW-DF2": {"apart": {"MoO2(acac)2*": "O to 2 Mo; O to 3 Mo", "O*": "O to 3 Mo"}, "along_the_path": {"top": {"eV_against_the_top_on_the_structures_mesh": 0.0, "parting_Mo1–O31_Å": 2.16, "bonded": "Mo to 4 Mo; C to 2 Mo; O to 1 Mo (×2); C to 1 Mo; O to 2 Mo; O to 4 Mo"}, "after": {"eV_against_the_top_on_the_structures_mesh": -0.51, "parting_Mo1–O31_Å": 2.98, "bonded": "Mo to 4 Mo; C to 2 Mo; O to 1 Mo (×2); C to 1 Mo; O to 2 Mo; O to 4 Mo"}}, "at_the_top": {"bonds_to_the_slab_Å": {"Mo1–Mo(s)": [2.62, 2.92, 3.07, 3.08], "C6–Mo(s)": [2.37, 2.44], "O7–Mo(s)": [2.08], "C8–Mo(s)": [2.39], "O21–Mo(s)": [2.31], "O30–Mo(s)": [1.99, 2.21], "O31–Mo(s)": [2.11, 2.14, 2.15, 2.19]}, "own_bonds_Å": {"C2–C6": 1.51, "Mo1–O7": 2.1, "C6–O7": 1.38, "C6–C8": 1.46, "C8–C10": 1.41, "C10–C11": 1.5, "Mo1–O15": 2.09, "C10–O15": 1.29, "C16–C20": 1.49, "Mo1–O21": 2.17, "C20–O21": 1.31, "C20–C22": 1.39, "C22–C24": 1.41, "C24–C25": 1.5, "Mo1–O29": 2.17, "C24–O29": 1.27, "Mo1–O30": 2.0, "Mo1–O31": 2.16}, "bader_charge_e": -1.99, "bader_charges_e": {"Mo1": 1.72, "C2": 0.03, "C6": 0.31, "O7": -1.04, "C8": -0.18, "C10": 0.74, "C11": 0.03, "O15": -1.13, "C16": 0.01, "C20": 0.66, "O21": -1.13, "C22": -0.03, "C24": 0.8, "C25": 0.02, "O29": -1.11, "O30": -1.04, "O31": -1.15}, "work_function_eV": {"the_layer_alone": 4.84, "with_it": 3.93}, "wavenumbers_cm-1": "20i 42 56 77 78 96 116 128 135 147 159 172 179 187 206 219 225 230 236 242 261 268 285 287 298 360 385 388 407 412 430 440 467 484 497 508 519 548 555 586 631 642 658 772 798 853 910 933 934 967 997 1001 1004 1005 1011 1014 1017 1101 1175 1209 1215 1259 1341 1343 1344 1355 1356 1366 1410 1414 1416 1417 1424 1428 1432 1433 1442 1503 1559 2889 2918 2929 2952 2998 3003 3013 3016 3042 3053 3055 3056 3078 3121", "to_the_nearest_spectators_Å": ["H12–O(l) 2.24", "H18–O(l) 2.52", "O30–O(l) 2.56"], "structure_Å": "Mo1 0.00 0.00 1.29; C2 -0.20 -4.17 2.87; H3 -0.27 -3.95 3.95; H4 0.85 -4.37 2.62; H5 -0.80 -5.07 2.66; C6 -0.72 -2.98 2.09; O7 0.15 -1.91 2.15; C8 -2.14 -2.69 2.14; H9 -2.76 -3.43 2.66; C10 -2.65 -1.37 2.15; C11 -3.94 -1.09 2.84; H12 -4.45 -0.22 2.42; H13 -3.71 -0.87 3.90; H14 -4.61 -1.96 2.81; O15 -2.02 -0.34 1.66; C16 3.98 0.62 3.28; H17 4.39 1.24 2.46; H18 4.37 -0.40 3.15; H19 4.32 1.04 4.23; C20 2.49 0.62 3.19; O21 1.98 -0.03 2.17; C22 1.71 1.29 4.12; H23 2.23 1.83 4.90; C24 0.30 1.26 4.15; C25 -0.44 1.98 5.24; H26 -1.20 1.33 5.68; H27 -0.97 2.84 4.79; H28 0.23 2.36 6.03; O29 -0.43 0.63 3.32; O30 -0.58 1.86 0.84; O31 1.48 0.87 -0.02; Mo(s) 0.38 -0.09 -1.60; Mo(s) -1.65 1.54 -0.82; Mo(s) 0.44 -2.31 0.13; Mo(s) 2.72 -0.82 0.13; Mo(s) -1.76 -3.64 -0.02; Mo(s) 0.71 2.82 -0.67; Mo(s) 2.79 1.36 -1.64; O(l) -4.36 1.38 0.86; O(l) 4.49 -1.38 0.83; O(l) 0.34 4.24 0.86"}}, "notes": ["MoO2(acac)2* is bound differently on the clean face (Mo to 6 Mo; O to 2 Mo (×3); C to 1 Mo; C to 3 Mo; H to 1 Mo; C to 2 Mo; O to 3 Mo), so the two faces' values are of unlike states.", "The two faces' tops are bound in unlike ways, so their difference includes a change of path."], "doubts": ["Some of these results are doubtful; see the notes after them."], "notes_on_the_results": {"doubts": ["In rev-vdW-DF2 1 of 5 starts of MoO2(acac)2* on the clean face didn't stay as they were. The lowest of those became MoO(acac)2* + O*, 1.25 eV above the given state, which may be short-lived.", "Another path has a saddle in rev-vdW-DF2, at +0.17 eV from this top."]}, "run_times": ["a search for a fragment's layers with the learned potential PET-MAD (139 atoms): 3,742 s on 16 vCPUs (AMD EPYC).", "anneals by molecular dynamics, and relaxations with a learned potential, and not DFT (112 atoms): 107 s on one shared H100.", "relaxations with a learned potential, and not DFT (112 atoms): 1 s on one shared H100.", "rev-vdW-DF2 relaxation of a slab in our DFT code, 4 runs (112 atoms): 113 to 196 s each on 16 vCPUs (AMD EPYC).", "rev-vdW-DF2 single point on a slab in our DFT code, with a search for lower electronic states, 4 runs (112 to 143 atoms): 52 to 1,350 s each on 16 vCPUs (AMD EPYC, Intel Xeon).", "a search for a fragment's poses with the learned potential PET-MAD (130 atoms): 2,681 s on 16 vCPUs (Intel Xeon).", "a search for a step's saddles with the learned potential PET-MAD, 3 runs (130 to 143 atoms): 1,289 to 4,345 s each on 16 vCPUs (AMD EPYC, Intel Xeon).", "a search for a fragment's poses among spectators with the learned potential PET-MAD (143 atoms): 2,840 s on 16 vCPUs (Intel Xeon).", "rev-vdW-DF2 search for a saddle and its ends in our DFT code, with the learned potential PET-MAD choosing the steps (143 atoms): 2,409 s on 16 vCPUs (AMD EPYC).", "r²SCAN+rVV10 single point on a slab in our DFT code, with a search for lower electronic states, 2 runs (112 to 143 atoms): 417 to 647 s each on 16 vCPUs (Intel Xeon).", "optB88-vdW single point on a slab in our DFT code, with a search for lower electronic states, 2 runs (112 to 143 atoms): 109 to 127 s each on 16 vCPUs (Intel Xeon).", "RPBE single point on a slab in our DFT code, with a search for lower electronic states, 2 runs (112 to 143 atoms): 57 to 81 s each on 16 vCPUs (AMD EPYC, Intel Xeon).", "rev-vdW-DF2 force constants of an adsorbate by finite differences in our DFT code, 6 runs (143 atoms): 1,469 to 4,168 s each on 16 vCPUs (AMD EPYC, Intel Xeon)."]}